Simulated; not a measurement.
{"formula": "Sr2Rh3ZnGa4", "space_group": "P-4m2", "property": "plasma frequency and Fermi velocity", "method": {"name": "r²SCAN", "program": "The DFT code and BoltzTraP2 26.3.1", "known_error": "In our tests on 28 metals, its plasma frequencies missed the measured ones by 13% in the median and were mostly too high, most of all in the magnets Fe and FeSn, at 1.7 and 2.6 times the measured."}, "notes": ["BoltzTraP2 interpolated the bands from 126 irreducible k-points. The sums over the Fermi surface are at 300 K, without spin–orbit coupling. The plasma frequency is Drude's, unscreened. All electrons are taken to have one mean free path λ, which isn't calculated. Correlations that make electrons heavier are left out."], "values": {"plasma_frequency_eV": 4.51, "rms_fermi_velocity_1e5_m_per_s": 5.5, "resistivity_times_mean_free_path_1e-16_ohm_m2": 13.7, "lowest_plasma_frequency_eV": 3.39, "highest_plasma_frequency_eV": 4.98, "resistivity_times_mean_free_path_along_best_axis_1e-16_ohm_m2": 11.0, "resistivity_times_mean_free_path_along_worst_axis_1e-16_ohm_m2": 27.0}, "structure": {"cell": {"a": 4.328, "c": 10.288}, "sites": [["Sr", "2g", 0, 0.5, 0.2488], ["Rh", "1a", 0, 0, 0], ["Rh", "2g", 0, 0.5, 0.6237], ["Zn", "1b", 0.5, 0.5, 0], ["Ga", "1c", 0.5, 0.5, 0.5], ["Ga", "1d", 0, 0, 0.5], ["Ga", "2g", 0, 0.5, 0.8706]], "relaxed_in": "r²SCAN", "starting_structure": "a calculated one from the Alexandria database"}, "ground_state": {"method": "r²SCAN", "program": "dft", "energy_above_hull_meV_per_atom": 82, "magnetic_order": "none"}, "notes_on_the_results": {"notes": ["The plasma frequency is 4.98 eV in the ab plane and 3.39 along c, with a root mean square of 4.51. On their own k-mesh, these sums have 0.50 states per eV and atom at the Fermi level.", "The resistivity times λ is 11.0 × 10⁻¹⁶ Ω m² in the ab plane and 27.0 along c, with a harmonic mean of 13.7."]}, "run_times": {"this_property": ["r²SCAN single point with band energies (10 atoms, 256 k-points, bands at 50 k-points): 57 s on 4 vCPUs (Intel Xeon).", "r²SCAN single point with band energies, 2 runs (10 atoms, 256 k-points): 26 s (bands at 126 k-points) and 59 s (bands at 320 k-points) on 16 vCPUs (Intel Xeon).", "BoltzTraP2, band interpolation and Boltzmann transport, 2 runs (10 atoms, 9 bands): 5 s (50 irreducible k-points) and 5 s (126 irreducible k-points) on 4 vCPUs (Intel Xeon).", "Together these used 27 vCPU-minutes."]}}